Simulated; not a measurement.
{"formula": "CdS", "space_group": "P6_3mc", "property": "the optical frequencies, with the atoms that move in each", "method": {"name": "lattice dynamics at Γ, starting from the crystal as relaxed in PBE0", "program": "our DFT code", "run_in": "PBE0", "as_run": ["Our DFT code calculated the vibrations at Γ by perturbation theory in PBE0, for the relaxed crystal."], "in_general": "The harmonic frequencies at the zone centre of the primitive cell are calculated in the ground state's own method and magnetic order, for a metal or an insulator. They leave out the longitudinal shift, anharmonicity and the rest of the zone, so they can't show that a crystal is stable. Against 15 or more crystals' measurements, r²SCAN's and HSE06's highest frequency was typically 2 or 3% off, more if soft. Our DFT code gives the force constants, or VASP the forces on displaced atoms, from which our own scripts take them. The scripts impose the crystal's symmetry and the acoustic sum rule, and find the modes."}, "notes": ["Our DFT code calculated the vibrations at Γ by perturbation theory in PBE0, for the relaxed crystal."], "structure": {"cell": {"a": 4.167, "c": 6.768}, "sites": [["Cd", "2b", "1/3", "2/3", 0], ["S", "2b", "1/3", "2/3", 0.3771]], "relaxed_in": "PBE0", "starting_structure": "a measured one from the Crystallography Open Database"}, "values": {"lowest_optical_vibration_at_Γ_in_cm⁻¹": 46, "highest_vibration_at_Γ_without_the_longitudinal_shift_in_cm⁻¹": 297}, "notes_on_the_results": {"notes": ["Optical vibrations at Γ in cm⁻¹, each with the element that has the largest share of its kinetic energy: 46 (×2, 84% Cd), 135 (98% Cd), 223 (78% S), 231 (×2, 78% S), 244 (×2, 84% S), 297 (98% S). In a polar crystal these are the transverse frequencies.", "Each element's frequency in cm⁻¹, if one of its atoms moved in every primitive cell, all in step, with the other atoms held, as a root mean square over sites and directions: Cd 114 and S 227. The root mean square of all the frequencies at Γ, with the three acoustic ones as zero, is 180 cm⁻¹."]}, "run_times": {"this_calculation": ["Our DFT code, PBE0 DFPT Γ-point phonons with their ground state (4 atoms, 196 k-points): 73 s on 32 vCPUs (AMD EPYC)."]}}